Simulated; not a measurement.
{"formula": "CuGa2AsS2", "space_group": "I-4m2", "property": "point defect", "of": {"defect": "O on As's site"}, "method": {"name": "HSE06 supercell at one k-point, with the atoms held where r²SCAN left them after a search in PBEsol, and corrected for its size", "program": "VASP 6.6.1, with our DFT code for the band gap and the permittivities, our DFT code for the step to the valence-band top, and pydefect 0.10.1 for the correction", "known_error": "Twenty donors' levels were 0.13 eV from measured ones on average, but the eight deeper than 0.1 eV were 0.3 off and the worst 1.2. Any check of this hybrid's levels against measurement, here or in the notes, used r²SCAN's step from the supercell's highest filled level to the valence-band top. None was repeated with the hybrid's own step, which is used here. That step is calculated in our DFT code, and is taken to be the same in VASP."}, "notes": ["Only the nearest neighbours are listed, so longer bonds may be left out.", "The remaining notes are on the crystal's structure and ground state.", "r²SCAN puts Cu's and Ag's filled d levels too high, so such a compound's gap is typically 0.6 to 1.1 eV too narrow, and can close."], "caution": "Some of these results are doubtful; see the notes after them.", "structure": {"cell": {"a": 3.841, "c": 16.24}, "sites": [["Cu", "2a", 0, 0, 0], ["Ga", "4e", 0, 0, 0.3393], ["As", "2c", 0, 0.5, 0.25], ["S", "4f", 0, 0.5, 0.5782]], "relaxed_in": "r²SCAN", "starting_structure": "a calculated one, made by putting other elements into a structure from the Materials Project or the Crystallography Open Database and relaxing it with the learned potential PET-OMat"}, "values": {"host_band_gap_eV": 1.16, "stable_charges": [1, -1], "transition_levels": [{"charges": "+1/-1", "above_valence_band_eV": 0.52, "below_conduction_band_eV": 0.64}]}, "ground_state": {"method": "r²SCAN", "program": "our DFT code", "energy_above_hull_meV_per_atom": 39, "magnetic_order": "none"}, "notes_on_the_results": {"notes": ["Charges from +1 to −1 were calculated, in a supercell of 54 atoms whose images lie 11.5 Å apart. There, at one mean-value k-point, away from Γ, VASP relaxed twelve defect structures with PBEsol, and then, with r²SCAN, the best at each charge that the defect held. A relaxation stops, often at its first step in the second functional, once it is predicted to gain under 4 meV more in the first or 8 meV in the second, and that gain is counted. One that runs out of steps may have up to 50 meV left. The size correction (after Kumagai and Oba) uses a static permittivity of 9.9 to 11.4 by axis, from our DFT code's perturbation theory with r²SCAN. That functional gives this crystal a direct gap of only 0.40 eV, so the permittivity is a rough one, from a coarse k-mesh that avoids the points of high symmetry.", "VASP then ran HSE06 on two of the defect's structures and on the perfect cell, with the atoms held. Those are the states that were stable in r²SCAN or might become so, and the hybrid hasn't tested any other charge. The valence-band top is the perfect cell's highest level, moved by HSE06's own step from its k-point to the true top, and the gap of 1.2 eV is HSE06's by our DFT code. The step from the perfect cell's highest filled level to the valence-band top is 0.13 eV, by two HSE06 runs in our DFT code on r²SCAN's structures: the perfect supercell at its one k-point, and the crystal's own cell on a k-mesh. Having only one k-point shifts that level, usually downwards through the exact exchange, and counting the step from it cancels that error.", "As the Fermi level rises through the gap, the defect's charge goes from +1 to −1. (+1/−1) lies 0.52 eV above the valence-band top and 0.64 eV below the conduction-band bottom. It takes more than one electron at once (negative U), and there the charge 0 lies 0.45 eV higher by a hydrogen-like estimate.", "Counting from the valence-band top, the study from r²SCAN's energies, in the same gap, has (+1/−1) at 0.51 eV.", "At a charge of +1, it has 3 Ga at 2.00 to 2.08 Å, where As had 4 Ga at 2.41 Å (of which 1 Ga is now 3.07 Å away), and lies 0.4 Å off the site. At a charge of −1, it has 3 Ga at 1.87 to 2.45 Å, where As had 4 Ga at 2.41 Å (of which 1 Ga is now 2.75 Å away), and lies 0.7 Å off the site."]}, "run_times": {"this_property": ["Our DFT code, r²SCAN single point (6 atoms, 72 k-points): 6 s on 4 vCPUs (AMD EPYC).", "Our DFT code, HSE06 single point (6 atoms, 147 k-points): 26 s on 16 vCPUs (AMD EPYC).", "Our DFT code, r²SCAN single point with band energies (6 atoms, 144 k-points, bands at 4 k-points): 7 s on 4 vCPUs (AMD EPYC).", "Our DFT code, r²SCAN DFPT permittivity and Born charges with their ground state (6 atoms, 64 k-points): 2.8 min on 4 vCPUs (AMD EPYC).", "Our DFT code, r²SCAN DFPT Γ-point phonons with their ground state (6 atoms, 64 k-points): 12 min on 4 vCPUs (AMD EPYC).", "pydefect, finite-size charge corrections, 12 runs: 2 to 3 s each on 4 vCPUs (AMD EPYC), summing to 31 s.", "Our DFT code, HSE06 single point of the perfect supercell for the step to the valence-band top (54 atoms, 1 k-point): 12 s on 16 vCPUs (Intel Xeon).", "Our DFT code, HSE06 single point with band edges for the step to the valence-band top (6 atoms, 147 k-points): 10 s on 16 vCPUs (Intel Xeon).", "Its runs, timed or not, include those on the perfect crystal, and the semilocal search for the defect's structures."]}}